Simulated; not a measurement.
{"formula": "V4Rh3Ir2", "space_group": "C2/m", "property": "magnetic ground state among collinear orders", "method": {"name": "r²SCAN", "program": "dft", "known_error": "On metals of V to Ni other than oxides and halides in our tests, it told rightly whether a magnet has a net moment or is an antiferromagnet in 82 of 96, made strong magnets' net moments 14% too large on average, and gave moments to 13 of 22 that have no magnetic order. Its competing phases and elements may have used any of our builds. Put on one zero, their energies agreed within 0.13 meV per atom in nine of ten, but about one magnetic run in fifty ended in another state."}, "notes": ["The moments are spins alone, and a site's is that within a sphere whose radius is about 0.4 of its atom's shortest bond.", "A label such as V1 counts that element's sites, in the structure's order.", "The values with spin–orbit coupling rest on a further run, with no atom moved and the spins started along c. All the others leave it out.", "Plain r²SCAN's moments in the antiferromagnetic metals that we tested were about right where the measured ones are large, but 1 to 2 μB too high where those are about 2 μB or less. Plain r²SCAN also gives moments, small or large, to many metals that have no magnetic order."], "caution": "Some of these results are doubtful; see the notes after them.", "structure": {"cell": {"a": 8.3, "b": 3.829, "c": 8.01, "beta": 105.5}, "sites": [["V", "4i", 0.0105, 0, 0.3345], ["V", "4i", 0.3359, 0, 0.1087], ["Rh", "2a", 0, 0, 0], ["Rh", "4i", 0.3345, 0, 0.4407], ["Ir", "4i", 0.3307, 0, 0.7789]], "relaxed_in": "r²SCAN", "starting_structure": "a calculated one from the Alexandria database"}, "values": {"magnetic_order": "antiferromagnetic", "kind_of_order_is_decided_in_this_method": true, "net_moment_μB_per_formula_unit": 0.0, "site_moments_μB": {"V1": [0.48, -0.48], "V2": [0.82, -0.82], "Rh2": [0.03, -0.03], "Ir": [0.03, -0.03]}, "with_spin_orbit": {"sizes_of_spin_moments_μB": {"V": {"from": 0.47, "to": 0.8}}}, "without_it_on_the_same_k_points": {"sizes_of_spin_moments_μB": {"V": {"from": 0.48, "to": 0.81}}}, "list_of_orders": [{"order": "the ground state's order (spins opposed in all of the V1–V1 pairs at 2.66 Å, all of the V2–V2 pairs at 2.72 Å, none of the V1–V2 pairs at 2.80 Å and none of the V2–V2 pairs at 3.60 Å)", "energy_meV_per_magnetic_atom": -5.5}, {"order": "spins opposed in none of the V1–V1 pairs at 2.66 Å, all of the V2–V2 pairs at 2.72 Å, none of the V1–V2 pairs at 2.80 Å and none of the V2–V2 pairs at 3.60 Å", "energy_meV_per_magnetic_atom": -1.1}, {"order": "spins opposed in all of the V1–V1 pairs at 2.66 Å, all of the V2–V2 pairs at 2.72 Å, none of the V1–V2 pairs at 2.80 Å and all of the V2–V2 pairs at 3.60 Å", "energy_meV_per_magnetic_atom": -0.7}, {"order": "spins opposed in none of the V1–V1 pairs at 2.66 Å, none of the V2–V2 pairs at 2.72 Å, all of the V1–V2 pairs at 2.80 Å and none of the V2–V2 pairs at 3.60 Å", "energy_meV_per_magnetic_atom": 0}]}, "ground_state": {"method": "r²SCAN", "program": "dft", "energy_above_hull_meV_per_atom": 71}, "notes_on_the_results": {"notes": ["By their coarse meshes of k-points, the list's energies can be several meV off.", "Spins are opposed in all of the V1–V1 pairs at 2.70 Å and in all of the V2–V2 pairs at 2.72 Å.", "This is the lowest state found from 27 collinear starts. The list's distances and energies, per V, are from rougher runs with fewer k-points, on the structure relaxed from parallel spins. With the two compared states relaxed and with the full k-points, this state lies 10.7 meV per V below the state that parallel spins led to. Some spins of a parallel start turned over by themselves, so there is no relaxed parallel state to compare with. The list leaves out further states, from 0.0 up."]}}